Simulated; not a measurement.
{"formula": "FrPbAs", "space_group": "R3m", "property": "refractive index and optical absorption", "method": {"name": "r²SCAN with spin–orbit coupling, by independent particles, with the shift that would give HSE06's gap without the coupling, and without excitons, local fields or phonons", "program": "dft", "known_error": "In our tests it missed 15 measured gaps of compounds of Tl, Pb or Bi by 0.4 eV on average, mostly too low, and eight refractive indices were 4% too high."}, "notes": ["Each transition is smeared by 0.1 eV, which limits how well an onset is placed.", "The remaining notes are on the crystal's structure and ground state.", "Nearly all the compounds of Fr from which the hull is built are copies of like elements' compounds, so a missing competing phase is likelier than usual.", "The ground state's two gaps alone don't show whether spin–orbit coupling has inverted the bands.", "Without spin–orbit coupling, the gap in r²SCAN+rVV10 of a compound of Pb, Bi or Po can be far wider than the real one, as it is in PbTe and Bi₂Te₃.", "With spin–orbit coupling a gap in r²SCAN+rVV10 is usually too narrow, unless the bands are inverted, so it needn't be nearer the real one than the gap without."], "caution": "Some of these results are doubtful; see the notes after them.", "structure": {"cell": {"a": 4.355, "c": 20.867}, "sites": [["Fr", "3a", 0, 0, 0], ["Pb", "3a", 0, 0, 0.484], ["As", "3a", 0, 0, 0.2139]], "relaxed_in": "r²SCAN+rVV10", "starting_structure": "a guess, made by putting other elements into another crystal's structure, with its cell estimated from like compounds, by learned potentials and a fit to DFT's volumes"}, "values": {"refractive_index_at_long_wavelengths": 3.53, "electronic_permittivity": 12.5, "refractive_index_at_589_nm": 3.62, "refractive_index_at_589_nm_by_polarisation": {"across c": 3.81, "along c": 3.22}, "birefringence_at_long_wavelengths": 0.517, "birefringence_at_589_nm": 0.598, "abbe_number": null, "onset_of_direct_absorption_at_1_per_μm_eV": 0.52, "onset_above_band_gap_eV": 0.08, "onset_of_direct_absorption_at_10_per_μm_eV": 1.37, "direct_absorption_at_589_nm_per_μm": 23, "efficiency_of_an_ideal_solar_cell_0.5_μm_thick_by_direct_absorption_percent": 11.3}, "ground_state": {"method": "r²SCAN+rVV10", "program": "dft", "energy_above_hull_meV_per_atom": 0, "magnetic_order": "none"}, "notes_on_the_results": {"notes": ["Every transition is moved up by 0.09 eV, which without the coupling would make the least direct gap 0.93 eV, as in HSE06. The coupling narrows r²SCAN's least direct gap by 0.41 eV, to 0.43 eV, which the shift makes 0.52 eV. It narrows r²SCAN's band gap by 0.31 eV, and the same change turns the 0.75 eV in HSE06 into 0.44 eV.", "Up to 8 eV, the mean ε₂, smoothed by 0.1 eV, has peaks of 2.9 at 0.7 eV and 15 at 3.3 eV.", "Light of 589 nm lies above the direct gap, so the index there is the real part of a complex one, which we haven't tested and which can change fast with the wavelength. The mean index doesn't rise from 656 nm to 486, where it is 3.56 and 3.42, so it has no Abbe number.", "Sunlight (AM1.5G) offers 66.8 mA/cm² above the band gap of 0.44 eV, of which a film 500 nm thick on a mirror, with no reflection at its front, absorbs 64.9 by direct transitions. With only the radiative loss of a perfect absorber with that gap, a film's efficiency would be 11.3%.", "Without the coupling, by the same functional and shift, absorption would reach 1 per μm at 0.93 eV, which is 0.18 eV above its band gap of 0.75 eV; at 589 nm the absorption would be 20 per μm and the index 3.66; a film's efficiency would be 22.1%.", "The coupling could be strong enough here to have inverted the bands, which this crystal's symmetry wouldn't show. If it has, this isn't an ordinary insulator's spectrum."]}, "run_times": {"this_property": ["r²SCAN single point, 2 runs (3 atoms): 7 s (108 k-points) and 17 s (392 k-points) on 4 vCPUs (Intel Xeon).", "r²SCAN single point with band energies, 4 runs (3 atoms, 196 k-points): from 15 s (bands at 42 k-points) to 36 s (bands at 151 k-points) on 4 vCPUs (Intel Xeon), summing to 91 s.", "HSE06 single point with band energies (3 atoms, 196 k-points, bands at 4 k-points): 32 s on 16 vCPUs (Intel Xeon).", "r²SCAN+SOC single point with band energies (3 atoms, 196 k-points, with a search for the band edges over many further k-points): 23 s on 16 vCPUs (AMD EPYC).", "r²SCAN+SOC ground state and band symmetries (3 atoms, 6×6×6 k-mesh): 9 s on 16 vCPUs (AMD EPYC).", "r²SCAN+SOC single point with independent-particle optics (3 atoms, 392 k-points, 25,088-point k-mesh for the optics, 40 empty bands): 13 min on 16 vCPUs (AMD EPYC).", "r²SCAN single point with independent-particle optics (3 atoms, 392 k-points, 25,088-point k-mesh for the optics, 20 empty bands): 3.8 min on 16 vCPUs (Intel Xeon).", "r²SCAN single point with independent-particle optics (3 atoms, 256 k-points, 20 empty bands, k·p interpolation between the k-points): 3.8 min on 4 vCPUs (AMD EPYC).", "Together these used 5.2 vCPU-hours."]}}